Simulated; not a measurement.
{"formula": "TlGeTaS5", "space_group": "P-1", "property": "Bader charges", "method": {"name": "r²SCAN, with Bader's analysis of the density", "program": "our DFT code", "known_error": "In our tests on over 100 crystals, our DFT code's and VASP's mean charges of an element differed by 0.01 e in the median, and by about 0.3 e at most, in perchlorates, where our DFT code's match a calculation with all the electrons."}, "notes": ["Sites are numbered by element in the order of the structure's list, and are given only where an element's atoms differ by 0.05 e or more.", "A Bader charge is not an oxidation state: in a salt it's usually smaller, and in an alloy it also counts how the atoms share the space.", "Our own script averages the atoms' charges, and gives any maximum of the density on a bond between two like atoms of a non-metal or metalloid to those atoms.", "The values leave out spin–orbit coupling."], "caution": "The crystal's structure or ground state is in some doubt; see the notes after the results.", "structure": {"cell": {"a": 6.869, "b": 6.997, "c": 8.931, "alpha": 79.91, "beta": 71.94, "gamma": 75.22}, "sites": [["Tl", "2i", 0.0954, 0.4298, 0.2048], ["Ge", "2i", 0.2085, 0.9821, 0.8779], ["Ta", "2i", 0.4732, 0.7608, 0.4949], ["S", "2i", 0.1208, 0.9434, 0.145], ["S", "2i", 0.2451, 0.0674, 0.4985], ["S", "2i", 0.2571, 0.5646, 0.4703], ["S", "2i", 0.3645, 0.2339, 0.7961], ["S", "2i", 0.3931, 0.6978, 0.7906]], "relaxed_in": "r²SCAN", "starting_structure": "a calculated one from the Open Quantum Materials Database"}, "values": {"mean_charges_e": {"Tl": 0.72, "Ge": 1.42, "Ta": 2.21, "S": -0.87}, "charges_of_unlike_sites_e": {"S1": -0.78, "S2": -0.9, "S3": -0.94, "S4": -0.86, "S5": -0.87}, "mean_basin_volumes_Å3": {"Tl": 32.1, "Ge": 12.5, "Ta": 12.1, "S": 27.9}}, "ground_state": {"method": "r²SCAN", "program": "our DFT code", "energy_above_hull_meV_per_atom": 0, "magnetic_order": "none"}, "notes_on_the_results": {"notes": ["The remaining notes are on the crystal's structure and ground state.", "Without spin–orbit coupling, a narrow gap in r²SCAN of a compound of Sb, Te, Hg or Tl can be too wide as well as too narrow."]}, "run_times": {"this_property": ["Our DFT code, r²SCAN single point with Bader charges (16 atoms, 120 k-points): 23 s on 16 vCPUs (Intel Xeon)."]}}